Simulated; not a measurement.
{"formula": "La2Pt4Zn3Ga", "space_group": "P-4m2", "property": "optical response and colour of a metal", "method": {"name": "r²SCAN", "program": "dft", "known_error": "In our tests on 21 metals, its reflectance near 633 nm missed the measured one by 4 percentage points in the median, but by 19 to 28 in copper, TiN and AuAl₂, and in an earlier test by 38 in VN."}, "notes": ["The spectrum is that of independent particles, without local fields or spin–orbit coupling. The free electrons' damping isn't calculated, but taken as 0.1 eV. The transitions between bands are smeared by 0.1 eV, and their lifetimes, which would smooth peaks and dips, are left out.", "A reflectance is a flat surface's at normal incidence, and the colour is that of its mirror reflection in daylight. They and ε are means over polarisations. The film is free-standing and has that mean ε, and the sunlight is AM1.5G. The sphere is far smaller than the wavelength, and a value for a range is a mean over photon energy. The dip is the lowest clear local minimum from 390 to 750 nm, and its place is only rough.", "r²SCAN misplaces the f levels of La, so the transitions from or to them are unreliable.", "The lowest plasmon is taken as the first energy at which ε₁ rises through zero with an ε₂ under 2, or under 5 if that zero is sharp. The strongest peak of energy loss can lie far higher. Over 8 eV ε₁ often grazes zero, so the plasmon can be many eV wide, and another zero could have counted. Its energy hasn't been tested against measurement."], "structure": {"cell": {"a": 4.276, "c": 10.535}, "sites": [["La", "2g", 0, 0.5, 0.2446], ["Pt", "1a", 0, 0, 0], ["Pt", "1b", 0.5, 0.5, 0], ["Pt", "2g", 0, 0.5, 0.6325], ["Zn", "1c", 0.5, 0.5, 0.5], ["Zn", "2g", 0, 0.5, 0.8705], ["Ga", "1d", 0, 0, 0.5]], "relaxed_in": "r²SCAN", "starting_structure": "a calculated one from the Alexandria database"}, "values": {"unscreened_plasma_energy_of_free_electrons_eV": 4.22, "least_unscreened_plasma_energy_over_polarisations_eV": 3.36, "polarisation_of_plasmon_and_onset": "across c", "lowest_plasmon_eV": 12.06, "interband_onset_eV": null, "reflectance_percent": {"450 nm": 49, "550 nm": 46, "633 nm": 59, "650 nm": 59}, "permittivity_at_633_nm": {"ε1": -6.6, "ε2": 13}, "dip_in_reflectance": {"wavelength_nm": 510, "reflectance_percent": 45}, "interband_ε2": {"0.5 eV": 91, "0.75 eV": 65, "1 eV": 47, "1.25 eV": 27, "1.5 eV": 17, "2 eV": 12, "3 eV": 10, "5 eV": 6.2}, "plasmonic_quality_−ε1/ε2_at_633_nm": 0.49, "colour_CIELAB": {"L*": 76, "a*": 9, "b*": 1, "C*": 9}, "sunlight_absorbed_by_an_opaque_piece_percent": 37, "daylight_through_a_10_nm_film_percent": 36, "width_of_hyperbolic_range_eV": 0.0, "absorption_of_a_small_sphere_in_water_um2_per_um3": {"400 to 700 nm": 21, "700 to 1350 nm": 5.2}, "mean_interband_ε2_from_800_to_2500_nm": 46}, "ground_state": {"method": "r²SCAN", "program": "dft", "energy_above_hull_meV_per_atom": 25, "magnetic_order": "none"}, "notes_on_the_results": {"notes": ["The free electrons' plasma energy is 4.22 eV (4.6 across c and 3.4 along c). The plasmon is given for light polarised across c, where the crystal conducts best. That polarisation's ε₁ first rises through zero at 2.29 eV, but with an ε₂ of 12 that is too damped to count as a plasmon. The lowest zero that is sharp, or has little loss, is the plasmon at 12.06 eV.", "Up to 8 eV, the mean ε₂ of the transitions between bands has a local peak of 14 at 2.6 eV. For light polarised across c, the ε₂ of the transitions between bands is already over 1 at 0.3 eV, the lowest energy that is looked at, so no onset is given. A clear window, in which it stays under 1 just above the plasmon, is looked for only where the plasmon lies under 5 eV.", "At 633 nm, depending on the polarisation, it reflects 57% across c and 62% along c, a contrast of 5 points.", "The absorption of a small sphere of it in water has no strong, clear peak between 0.5 and 5 eV, but rises to 80 μm² per μm³ by 5 eV. The sphere's plasmon needs ε₁ near −3.5 and a small ε₂.", "From 2.59 eV to 3.79 eV, ε₁ is negative for one polarisation and positive for another, and that is the widest of several such stretches. But to count as hyperbolic it has to be larger in size than ε₂ in both, and no such range is 0.05 eV wide. Within that stretch it comes nearest at 3.54 eV, where ε is −2.5 + 10i across c and 2.9 + 12i along c."]}, "run_times": {"this_property": ["r²SCAN single point with independent-particle optics (10 atoms, 294 k-points, 147-point k-mesh for the optics, 176 bands, k·p interpolation between the k-points): 90 s on 4 vCPUs (AMD EPYC)."]}}